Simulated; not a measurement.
{"series": "Core levels after adsorption of AlMe2Cl on bare HfO₂", "what_changes": "its form and face", "about": "These values are gathered from the members' own records, and the series may have further members that aren't given here. A pair of members is compared in the methods that have both. The methods disagree on it if two put it in opposite orders, each by more than any stated margin, and it's otherwise too close to tell if one is within that margin. Signs are counted likewise. A percentage is null where the mean size is within the margin. Agreement between methods doesn't show that they're right.", "quantities": [{"quantity": "Al 2p3/2 binding energy from the clean face's vacuum level, in eV", "methods_and_checks": ["Plane-wave PAW DFT in VASP 6.6.1, as the difference of total energies with and without a core hole, corrected on a surface for the hole's periodic images. Each functional takes the same structure, which r²SCAN+rVV10 in our DFT code relaxed, mostly from a learned potential's proposal. Each element's binding energies are tied to one measured line, so the functionals' agreement on their size shows little, and it's their changes between members that test them. The runs have a frozen core, and on our test molecules r²SCAN's 2p shifts of Al, Si, P and S were on average 6 to 7% larger than all-electron PySCF's, by up to 0.6 eV, and some metals' were off by as large a share or more. A small shift whose initial- and final-state parts nearly cancel can be off by a larger one. A member with unlike atoms of an element gives the sort that its note names. Unless the quantity names an element, that atom can be of another element from one member to the next, as the one that binds comes first. Outside metals each face has its own zero, its vacuum level, so a change of binding energy between faces includes that of their potentials, and spectra wouldn't show it as it stands. Members can differ in their site and coverage, and their own records have the known errors."], "members": [{"member": "bare monoclinic HfO₂(-111)", "note": "2p3/2 of Al in AlMe2Cl, bonded to 2 C and Cl, and to O of the surface; its sort is unchecked against measurements", "r²SCAN": 78.44, "HSE06": 78.41, "PBEsol": 78.33}, {"member": "bare monoclinic HfO₂(001)", "note": "2p3/2 of Al in AlMe2Cl, bonded to 2 C and Cl, and to O of the surface; its sort is unchecked against measurements", "r²SCAN": 78.61, "HSE06": 78.56, "PBEsol": 78.52}], "agreement": {"margin": 0.1, "all methods": {"on_each_member's_sign": {"agree": 2, "disagree": 0}, "on_each_pair's_order": {"agree": 1, "disagree": 0}}, "HSE06 against r²SCAN": {"on_each_member's_sign": {"agree": 2, "disagree": 0}, "on_each_pair's_order": {"agree": 1, "disagree": 0}, "mean_difference": -0.04, "mean_absolute_difference_as_percent_of_the_mean_size": 0.1, "mean_absolute_difference_in_changes_between_members_as_percent_of_their_mean_size": 11.8}, "PBEsol against r²SCAN": {"on_each_member's_sign": {"agree": 2, "disagree": 0}, "on_each_pair's_order": {"agree": 1, "disagree": 0}, "mean_difference": -0.1, "mean_absolute_difference_as_percent_of_the_mean_size": 0.1, "mean_absolute_difference_in_changes_between_members_as_percent_of_their_mean_size": 11.8}}}, {"quantity": "shift from free AlMe2Cl's Al bonded to 2 C and Cl, in eV", "methods_and_checks": ["Plane-wave PAW DFT in VASP 6.6.1, as the difference of total energies with and without a core hole, corrected on a surface for the hole's periodic images. Each functional takes the same structure, which r²SCAN+rVV10 in our DFT code relaxed, mostly from a learned potential's proposal. Each element's binding energies are tied to one measured line, so the functionals' agreement on their size shows little, and it's their changes between members that test them. The runs have a frozen core, and on our test molecules r²SCAN's 2p shifts of Al, Si, P and S were on average 6 to 7% larger than all-electron PySCF's, by up to 0.6 eV, and some metals' were off by as large a share or more. A small shift whose initial- and final-state parts nearly cancel can be off by a larger one. A member with unlike atoms of an element gives the sort that its note names. Unless the quantity names an element, that atom can be of another element from one member to the next, as the one that binds comes first. Outside metals each face has its own zero, its vacuum level, so a change of binding energy between faces includes that of their potentials, and spectra wouldn't show it as it stands. Members can differ in their site and coverage, and their own records have the known errors."], "members": [{"member": "bare monoclinic HfO₂(-111)", "note": "2p3/2 of Al in AlMe2Cl, bonded to 2 C and Cl, and to O of the surface; counted from free AlMe2Cl's Al bonded to 2 C and Cl; its sort is unchecked against measurements", "r²SCAN": -2.01, "HSE06": -2.03, "PBEsol": -2.04}, {"member": "bare monoclinic HfO₂(001)", "note": "2p3/2 of Al in AlMe2Cl, bonded to 2 C and Cl, and to O of the surface; counted from free AlMe2Cl's Al bonded to 2 C and Cl; its sort is unchecked against measurements", "r²SCAN": -1.85, "HSE06": -1.87, "PBEsol": -1.85}], "agreement": {"margin": 0.1, "all methods": {"on_each_member's_sign": {"agree": 2, "disagree": 0}, "on_each_pair's_order": {"agree": 1, "disagree": 0}}, "HSE06 against r²SCAN": {"on_each_member's_sign": {"agree": 2, "disagree": 0}, "on_each_pair's_order": {"agree": 1, "disagree": 0}, "mean_difference": -0.02, "mean_absolute_difference_as_percent_of_the_mean_size": 1.0, "mean_absolute_difference_in_changes_between_members_as_percent_of_their_mean_size": 0.0}, "PBEsol against r²SCAN": {"on_each_member's_sign": {"agree": 2, "disagree": 0}, "on_each_pair's_order": {"agree": 1, "disagree": 0}, "mean_difference": -0.015, "mean_absolute_difference_as_percent_of_the_mean_size": 0.8, "mean_absolute_difference_in_changes_between_members_as_percent_of_their_mean_size": 18.8}}}, {"quantity": "Cl 2p3/2 binding energy from the clean face's vacuum level, in eV", "methods_and_checks": ["Plane-wave PAW DFT in VASP 6.6.1, as the difference of total energies with and without a core hole, corrected on a surface for the hole's periodic images. Each functional takes the same structure, which r²SCAN+rVV10 in our DFT code relaxed, mostly from a learned potential's proposal. Each element's binding energies are tied to one measured line, so the functionals' agreement on their size shows little, and it's their changes between members that test them. The runs have a frozen core, and on our test molecules r²SCAN's 2p shifts of Al, Si, P and S were on average 6 to 7% larger than all-electron PySCF's, by up to 0.6 eV, and some metals' were off by as large a share or more. A small shift whose initial- and final-state parts nearly cancel can be off by a larger one. A member with unlike atoms of an element gives the sort that its note names. Unless the quantity names an element, that atom can be of another element from one member to the next, as the one that binds comes first. Outside metals each face has its own zero, its vacuum level, so a change of binding energy between faces includes that of their potentials, and spectra wouldn't show it as it stands. Members can differ in their site and coverage, and their own records have the known errors."], "members": [{"member": "bare monoclinic HfO₂(-111)", "note": "2p3/2 of Cl in AlMe2Cl, bonded to Al, and to Hf of the surface; its sort is unchecked against measurements", "r²SCAN": 204.31, "HSE06": 204.29, "PBEsol": 204.3}, {"member": "bare monoclinic HfO₂(001)", "note": "2p3/2 of Cl in AlMe2Cl, bonded to Al, and to Hf of the surface; its sort is unchecked against measurements", "r²SCAN": 205.01, "HSE06": 205.01, "PBEsol": 204.98}], "agreement": {"margin": 0.1, "all methods": {"on_each_member's_sign": {"agree": 2, "disagree": 0}, "on_each_pair's_order": {"agree": 1, "disagree": 0}}, "HSE06 against r²SCAN": {"on_each_member's_sign": {"agree": 2, "disagree": 0}, "on_each_pair's_order": {"agree": 1, "disagree": 0}, "mean_difference": -0.01, "mean_absolute_difference_as_percent_of_the_mean_size": 0.0, "mean_absolute_difference_in_changes_between_members_as_percent_of_their_mean_size": 2.9}, "PBEsol against r²SCAN": {"on_each_member's_sign": {"agree": 2, "disagree": 0}, "on_each_pair's_order": {"agree": 1, "disagree": 0}, "mean_difference": -0.02, "mean_absolute_difference_as_percent_of_the_mean_size": 0.0, "mean_absolute_difference_in_changes_between_members_as_percent_of_their_mean_size": 2.9}}}, {"quantity": "shift from free AlMe2Cl's Cl bonded to Al, in eV", "methods_and_checks": ["Plane-wave PAW DFT in VASP 6.6.1, as the difference of total energies with and without a core hole, corrected on a surface for the hole's periodic images. Each functional takes the same structure, which r²SCAN+rVV10 in our DFT code relaxed, mostly from a learned potential's proposal. Each element's binding energies are tied to one measured line, so the functionals' agreement on their size shows little, and it's their changes between members that test them. The runs have a frozen core, and on our test molecules r²SCAN's 2p shifts of Al, Si, P and S were on average 6 to 7% larger than all-electron PySCF's, by up to 0.6 eV, and some metals' were off by as large a share or more. A small shift whose initial- and final-state parts nearly cancel can be off by a larger one. A member with unlike atoms of an element gives the sort that its note names. Unless the quantity names an element, that atom can be of another element from one member to the next, as the one that binds comes first. Outside metals each face has its own zero, its vacuum level, so a change of binding energy between faces includes that of their potentials, and spectra wouldn't show it as it stands. Members can differ in their site and coverage, and their own records have the known errors."], "members": [{"member": "bare monoclinic HfO₂(-111)", "note": "2p3/2 of Cl in AlMe2Cl, bonded to Al, and to Hf of the surface; counted from free AlMe2Cl's Cl bonded to Al; its sort is unchecked against measurements", "r²SCAN": -1.04, "HSE06": -1.03, "PBEsol": -1.07}, {"member": "bare monoclinic HfO₂(001)", "note": "2p3/2 of Cl in AlMe2Cl, bonded to Al, and to Hf of the surface; counted from free AlMe2Cl's Cl bonded to Al; its sort is unchecked against measurements", "r²SCAN": -0.34, "HSE06": -0.32, "PBEsol": -0.39}], "agreement": {"margin": 0.1, "all methods": {"on_each_member's_sign": {"agree": 2, "disagree": 0}, "on_each_pair's_order": {"agree": 1, "disagree": 0}}, "HSE06 against r²SCAN": {"on_each_member's_sign": {"agree": 2, "disagree": 0}, "on_each_pair's_order": {"agree": 1, "disagree": 0}, "mean_difference": 0.015, "mean_absolute_difference_as_percent_of_the_mean_size": 2.2, "mean_absolute_difference_in_changes_between_members_as_percent_of_their_mean_size": 1.4}, "PBEsol against r²SCAN": {"on_each_member's_sign": {"agree": 2, "disagree": 0}, "on_each_pair's_order": {"agree": 1, "disagree": 0}, "mean_difference": -0.04, "mean_absolute_difference_as_percent_of_the_mean_size": 5.8, "mean_absolute_difference_in_changes_between_members_as_percent_of_their_mean_size": 2.9}}}, {"quantity": "C 1s binding energy from the clean face's vacuum level, in eV", "methods_and_checks": ["Plane-wave PAW DFT in VASP 6.6.1, as the difference of total energies with and without a core hole, corrected on a surface for the hole's periodic images. Each functional takes the same structure, which r²SCAN+rVV10 in our DFT code relaxed, mostly from a learned potential's proposal. Each element's binding energies are tied to one measured line, so the functionals' agreement on their size shows little, and it's their changes between members that test them. The runs have a frozen core, and on our test molecules r²SCAN's 2p shifts of Al, Si, P and S were on average 6 to 7% larger than all-electron PySCF's, by up to 0.6 eV, and some metals' were off by as large a share or more. A small shift whose initial- and final-state parts nearly cancel can be off by a larger one. A member with unlike atoms of an element gives the sort that its note names. Unless the quantity names an element, that atom can be of another element from one member to the next, as the one that binds comes first. Outside metals each face has its own zero, its vacuum level, so a change of binding energy between faces includes that of their potentials, and spectra wouldn't show it as it stands. Members can differ in their site and coverage, and their own records have the known errors."], "members": [{"member": "bare monoclinic HfO₂(-111)", "note": "1s of C in AlMe2Cl, bonded to 3 H and Al, and to Hf of the surface; its sort is unchecked against measurements", "r²SCAN": 288.79, "HSE06": 288.84, "PBEsol": 288.86}, {"member": "bare monoclinic HfO₂(001)", "note": "1s of C in AlMe2Cl, bonded to 3 H and Al; its sort is unchecked against measurements", "r²SCAN": 288.34, "HSE06": 288.38, "PBEsol": 288.46}], "agreement": {"margin": 0.1, "all methods": {"on_each_member's_sign": {"agree": 2, "disagree": 0}, "on_each_pair's_order": {"agree": 1, "disagree": 0}}, "HSE06 against r²SCAN": {"on_each_member's_sign": {"agree": 2, "disagree": 0}, "on_each_pair's_order": {"agree": 1, "disagree": 0}, "mean_difference": 0.045, "mean_absolute_difference_as_percent_of_the_mean_size": 0.0, "mean_absolute_difference_in_changes_between_members_as_percent_of_their_mean_size": 2.2}, "PBEsol against r²SCAN": {"on_each_member's_sign": {"agree": 2, "disagree": 0}, "on_each_pair's_order": {"agree": 1, "disagree": 0}, "mean_difference": 0.095, "mean_absolute_difference_as_percent_of_the_mean_size": 0.0, "mean_absolute_difference_in_changes_between_members_as_percent_of_their_mean_size": 11.1}}}, {"quantity": "shift from free AlMe2Cl's C bonded to 3 H and Al, in eV", "methods_and_checks": ["Plane-wave PAW DFT in VASP 6.6.1, as the difference of total energies with and without a core hole, corrected on a surface for the hole's periodic images. Each functional takes the same structure, which r²SCAN+rVV10 in our DFT code relaxed, mostly from a learned potential's proposal. Each element's binding energies are tied to one measured line, so the functionals' agreement on their size shows little, and it's their changes between members that test them. The runs have a frozen core, and on our test molecules r²SCAN's 2p shifts of Al, Si, P and S were on average 6 to 7% larger than all-electron PySCF's, by up to 0.6 eV, and some metals' were off by as large a share or more. A small shift whose initial- and final-state parts nearly cancel can be off by a larger one. A member with unlike atoms of an element gives the sort that its note names. Unless the quantity names an element, that atom can be of another element from one member to the next, as the one that binds comes first. Outside metals each face has its own zero, its vacuum level, so a change of binding energy between faces includes that of their potentials, and spectra wouldn't show it as it stands. Members can differ in their site and coverage, and their own records have the known errors."], "members": [{"member": "bare monoclinic HfO₂(-111)", "note": "1s of C in AlMe2Cl, bonded to 3 H and Al, and to Hf of the surface; counted from free AlMe2Cl's C bonded to 3 H and Al; its sort is unchecked against measurements", "r²SCAN": -1.12, "HSE06": -1.1, "PBEsol": -1.13}, {"member": "bare monoclinic HfO₂(001)", "note": "1s of C in AlMe2Cl, bonded to 3 H and Al; counted from free AlMe2Cl's C bonded to 3 H and Al; its sort is unchecked against measurements", "r²SCAN": -1.56, "HSE06": -1.56, "PBEsol": -1.53}], "agreement": {"margin": 0.1, "all methods": {"on_each_member's_sign": {"agree": 2, "disagree": 0}, "on_each_pair's_order": {"agree": 1, "disagree": 0}}, "HSE06 against r²SCAN": {"on_each_member's_sign": {"agree": 2, "disagree": 0}, "on_each_pair's_order": {"agree": 1, "disagree": 0}, "mean_difference": 0.01, "mean_absolute_difference_as_percent_of_the_mean_size": 0.7, "mean_absolute_difference_in_changes_between_members_as_percent_of_their_mean_size": 4.5}, "PBEsol against r²SCAN": {"on_each_member's_sign": {"agree": 2, "disagree": 0}, "on_each_pair's_order": {"agree": 1, "disagree": 0}, "mean_difference": 0.01, "mean_absolute_difference_as_percent_of_the_mean_size": 1.5, "mean_absolute_difference_in_changes_between_members_as_percent_of_their_mean_size": 9.1}}}, {"quantity": "shift from the substrate's own line, of a surface atom that the species has changed, in eV", "methods_and_checks": ["Plane-wave PAW DFT in VASP 6.6.1, as the difference of total energies with and without a core hole, corrected on a surface for the hole's periodic images. Each functional takes the same structure, which r²SCAN+rVV10 in our DFT code relaxed, mostly from a learned potential's proposal. Each element's binding energies are tied to one measured line, so the functionals' agreement on their size shows little, and it's their changes between members that test them. The runs have a frozen core, and on our test molecules r²SCAN's 2p shifts of Al, Si, P and S were on average 6 to 7% larger than all-electron PySCF's, by up to 0.6 eV, and some metals' were off by as large a share or more. A small shift whose initial- and final-state parts nearly cancel can be off by a larger one. A member with unlike atoms of an element gives the sort that its note names. Unless the quantity names an element, that atom can be of another element from one member to the next, as the one that binds comes first. Outside metals each face has its own zero, its vacuum level, so a change of binding energy between faces includes that of their potentials, and spectra wouldn't show it as it stands. Members can differ in their site and coverage, and their own records have the known errors."], "members": [{"member": "bare monoclinic HfO₂(-111)", "note": "4f7/2 of surface Hf bonded to 6 O, and to Cl of the species; its sort is unchecked against measurements", "r²SCAN": 0.13, "HSE06": 0.15, "PBEsol": 0.1}, {"member": "bare monoclinic HfO₂(001)", "note": "4f7/2 of surface Hf bonded to 4 O, and to Cl of the species; its sort is unchecked against measurements", "r²SCAN": 0.02, "HSE06": 0.04, "PBEsol": 0.03}], "agreement": {"margin": 0.1, "all methods": {"on_each_member's_sign": {"agree": 0, "disagree": 0, "too_close_to_tell": 2}, "on_each_pair's_order": {"agree": 0, "disagree": 0, "too_close_to_tell": 1}}, "HSE06 against r²SCAN": {"on_each_member's_sign": {"agree": 1, "disagree": 0, "too_close_to_tell": 1}, "on_each_pair's_order": {"agree": 1, "disagree": 0}, "mean_difference": 0.02, "mean_absolute_difference_as_percent_of_the_mean_size": null, "mean_absolute_difference_in_changes_between_members_as_percent_of_their_mean_size": 0.0}, "PBEsol against r²SCAN": {"on_each_member's_sign": {"agree": 0, "disagree": 0, "too_close_to_tell": 2}, "on_each_pair's_order": {"agree": 0, "disagree": 0, "too_close_to_tell": 1}, "mean_difference": -0.01, "mean_absolute_difference_as_percent_of_the_mean_size": null, "mean_absolute_difference_in_changes_between_members_as_percent_of_their_mean_size": 36.4}}}]}